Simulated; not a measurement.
{"molecule": "NClBr2", "what": "The cross section and rate for the ionisation of dibromochloroamine by electrons, with its polarisability, in the gas", "formula": "Br2ClN", "about": "Each species is calculated as one molecule in vacuum, in its lowest form found. Molecules are chosen to fill series, and some have never been made.", "series": ["The ions of MClBr2, in the gas", "The ions of NBr2X, in the gas", "The ions of NClX2, in the gas", "The ions of NCl₃₋ₙBrₙ, in the gas", "The ions of NClBrₙ, in the gas"], "method": {"structure": "The lowest form found of the neutral, a singlet, from starts that the learned potential OrbMol-v2 proposed. It was relaxed in ωB97X-D3(BJ), in PySCF.", "cross_section": "The binary-encounter-Bethe (BEB) model of Kim and Rudd (Phys. Rev. A 50, 3954), a formula with no fitted constant, on the binding and kinetic energies of Hartree–Fock orbitals from PySCF 2.15.1. Those are in def2-TZVP. The level with the largest share (93%) of the orbital that ωB97X-D3(BJ)'s ion lacks is moved to ωB97M-V's vertical ionisation energy, as is any that lies above that, and the others keep Hartree–Fock's energies, which are often too deep. The rates depend strongly on those levels, so they're rougher than the peak. It's the total over all the ions that a collision gives, but leaves out excitation followed by autoionisation. Orbitals of like energies are listed together. Atoms beyond Ne have that basis uncontracted, and SBKJC core potentials, after Huo and Kim (Chem. Phys. Lett. 319, 576). Ionisation from those cores is left out.", "on_G₀W₀'s_levels": "The same sum, on ωB97X-D3(BJ)'s orbitals in that basis, with their binding energies from PySCF's G₀W₀ (density-fitted, by analytic continuation), and with no level moved. Each estimates a band of the photoelectron spectrum, without spin–orbit coupling, though beyond about 20 eV a real band often breaks up into satellites. Levels that DFT puts deeper than 40 eV only keep DFT's energies, and are marked so. A level's make-up is Löwdin's, in the free atoms' orbitals.", "dipole_and_polarisability": "ωB97M-V without its VV10 term, in PySCF, with all electrons in x2c-TZVPPall and diffuse functions. The polarisability is the electronic part alone, from the dipole in small static fields."}, "checks_against_measurements": ["On 13 measured peak cross sections of main-group molecules (etchants, CO2 and halides of Si, Ga, Ge and Sn), BEB on Hartree–Fock's levels is off by a mean of 1.54 Å² (20.6%), and it misses the limits that were set beforehand (20% in values, 50% in their differences, and 85% of those with the right sign). Its mean signed error is -9.8%, and its largest is 3.71 Å². Its differences between related molecules are 38% off, and 10 of the 11 that are clearly not zero have the right sign. On those 13, BEB on G₀W₀'s levels is off by 22.7%, and misses the limits too. On 7 more (alcohols, oxides of nitrogen and C2H2), which are too few to judge, the two are off by 12.5% and 20.6%, or 16.1% and 19.5% with a rough value for SiMe4.", "The rates, and the cross sections away from the peak, aren't checked.", "On 240 measured photoelectron bands up to 20 eV, of 50 small closed-shell molecules with no metal (matched in order), G₀W₀ is off by a mean of 0.24 eV (1.6%) and at most 1.0 eV, which passes the limit of 3% that was set beforehand. On 58 measured first bands of closed shells, many with heavy atoms, G₀W₀ is off by a mean of 0.15 eV (1.3%) and at most 0.5 eV, which passes the limit of 3% that was set beforehand. Radicals' aren't checked.", "On 16 measured polarisabilities (of hydrides, halides, three metallocenes and OsO4), ωB97M-V is off by a mean of 0.31 Å³ (3.6%), which passes the limit of 6% that was set beforehand, as do its trends. Its mean signed error is -2.2%, and its largest is 0.93 Å³. Its differences between related molecules are 11% off, and 23 of the 23 that are clearly not zero have the right sign."], "vertical_ionisation_energy_eV": {"ωB97M-V": 9.87, "PBE0-D3(BJ)": 9.75, "r²SCAN-D4": 9.65, "B2GP-PLYP-D3(BJ)": 9.88, "CCSD(T)": 9.94}, "Hartree–Fock_orbitals_[binding_eV,kinetic_eV,electrons]": [[10.8, 33.4, 2, "moved to the ionisation energy"], [11.4, 21.1, 2], [11.8, 21.6, 2], [12.1, 22.5, 2], [13.2, 21.3, 2], [13.2, 24.1, 2], [16.8, 28.6, 4], [17.1, 30.5, 2], [24.8, 33.5, 2], [28.9, 15.3, 2], [29.9, 17.1, 2], [35.3, 32.9, 2], [428.1, 602.5, 2]], "BEB_cross_section_Å²": {"10 eV": 0.0164, "12 eV": 0.38, "15 eV": 2.03, "20 eV": 4.94, "30 eV": 8.79, "50 eV": 11.8, "70 eV": 12.3, "100 eV": 11.8, "200 eV": 9.08, "500 eV": 5.2, "1000 eV": 3.12}, "its_peak": {"eV": 69, "Å²": 12.3}, "BEB_rate_coefficient_for_Maxwellian_electrons_m³_per_s": {"kT = 2 eV": {"value": 3e-16, "with_the_methods'_highest_and_lowest_ionisation_energies": [2.9e-16, 3.1e-16]}, "kT = 3 eV": {"value": 2.6e-15, "with_the_methods'_highest_and_lowest_ionisation_energies": [2.6e-15, 2.7e-15]}, "kT = 5 eV": {"value": 1.7e-14, "with_the_methods'_highest_and_lowest_ionisation_energies": [1.7e-14, 1.8e-14]}, "kT = 10 eV": {"value": 8.9e-14, "with_the_methods'_highest_and_lowest_ionisation_energies": [8.9e-14, 9e-14]}}, "on_G₀W₀'s_levels": {"G₀W₀_levels_[binding_eV,kinetic_eV,electrons,make-up]": [[10.0, 36.3, 2, "46% Br 4p, 31% N 2p"], [10.8, 21.6, 2, "90% Br 4p"], [11.2, 21.5, 2, "83% Br 4p"], [11.5, 22.6, 2, "65% Br 4p, 34% Cl 3p"], [12.4, 20.5, 2, "68% Br 4p, 30% Cl 3p"], [12.5, 23.6, 2, "59% Cl 3p, 37% Br 4p"], [14.9, 29.1, 2, "45% N 2p, 26% Cl 3p"], [16.0, 28.9, 2, "39% Br 4p, 38% N 2p"], [16.3, 31.4, 2, "36% N 2p, 31% Cl 3p"], [21.8, 35.0, 2, "37% Br 4s, 25% N 2s"], [25.2, 15.7, 2, "85% Br 4s"], [25.8, 17.0, 2, "46% Cl 3s, 36% Br 4s"], [30.0, 32.9, 2, "45% N 2s, 20% Cl 3s"], [396.5, 601.7, 2, "100% N 1s", "DFT's"]], "BEB_cross_section_Å²": {"12 eV": 0.553, "15 eV": 2.51, "20 eV": 5.8, "30 eV": 10.0, "50 eV": 13.2, "70 eV": 13.6, "100 eV": 12.9, "200 eV": 9.88, "500 eV": 5.62, "1000 eV": 3.36}, "its_peak": {"eV": 66, "Å²": 13.6}, "BEB_rate_coefficient_for_Maxwellian_electrons_m³_per_s": {"kT = 2 eV": 3.7e-16, "kT = 3 eV": 3.1e-15, "kT = 5 eV": 2e-14, "kT = 10 eV": 1e-13}, "agreement": "Its first level, at 10.04 eV, is 1% above ωB97M-V's vertical ionisation energy without its spin–orbit shift. Its peak is 11% above that on Hartree–Fock's levels, and its rate at kT = 3 eV is 22% above theirs."}, "in_ωB97M-V": {"dipole_moment_D": 0.61, "mean_polarisability_Å³": 10.5}, "atoms_in_ωB97X-D3(BJ)_Å": "N 0.000 0.000 0.000; Cl 1.289 -0.895 -0.727; Br 0.530 1.810 0.140; Br -0.297 -0.678 1.741", "run_times": ["ωB97X-D3(BJ) relaxations of a neutral species, with its vibrations, and its single points in four functionals and with spin–orbit coupling, and its ions at that structure, its Hartree–Fock orbitals and its dipole in small fields, in PySCF (4 atoms): 413 s on 4 vCPUs (AMD EPYC).", "ωB97X-D3(BJ) single points of a neutral and its cation, with the neutral's Hartree–Fock orbitals and G0W0 levels, in PySCF (4 atoms): 78 s on 4 vCPUs (Intel Xeon)."]}